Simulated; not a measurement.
{"formula": "In7AlP8", "space_group": "F-43m", "property": "electric field gradients and quadrupole couplings", "method": {"name": "r²SCAN+rVV10", "program": "dft", "known_error": "In our tests on 74 crystals, 83 quadrupole couplings of various elements lay typically 10% from the measured ones, and within 25% four times in five, though small ones can be far off."}, "notes": ["The gradients are for atoms at rest. Vzz is the tensor's principal value of largest size. A coupling is the size of eQVzz/h, for the isotope's tabulated quadrupole moment Q (Stone, IAEA, INDC(NDS)-0833, 2021). A site's number counts its element's sites in the structure's order.", "Spin–orbit coupling is left out, which can move the gradients at and beside In. In our tests it moved some heavy elements' by next to nothing, and Bi's in Bi₂Se₃ by over half.", "The remaining notes are on the crystal's structure and ground state.", "The gap in r²SCAN+rVV10 is typically 20 to 30% too narrow, by our tests."], "caution": "Some of these results are doubtful; see the notes after them.", "structure": {"cell": {"a": 11.663}, "sites": [["In", "4a", 0, 0, 0], ["In", "24g", 0.0006, 0.25, 0.25], ["Al", "4b", 0.5, 0.5, 0.5], ["P", "16e", 0.3806, 0.3806, 0.3806], ["P", "16e", 0.875, 0.875, 0.875]], "relaxed_in": "r²SCAN+rVV10", "starting_structure": "an ordered model of a disordered alloy, made by putting other elements into a structure from the Materials Project or the Crystallography Open Database and relaxing it with the learned potential PET-OMat"}, "values": {"sites": {"In1": {"Vzz_1e21_V_per_m2": 0.0}, "In2": {"Vzz_1e21_V_per_m2": 1.66, "asymmetry": 0.97, "Vzz_axis": "along ⟨100⟩", "isotope": "115In", "quadrupole_coupling_size_MHz": 31.0, "highest_NQR_line_MHz": 4.75}, "Al": {"Vzz_1e21_V_per_m2": 0.0}, "P1": {"Vzz_1e21_V_per_m2": -0.78, "asymmetry": 0.0}, "P2": {"Vzz_1e21_V_per_m2": -0.081, "asymmetry": 0.0}}}, "ground_state": {"method": "r²SCAN+rVV10", "program": "dft", "energy_above_hull_meV_per_atom": 9, "magnetic_order": "none"}, "notes_on_the_results": {"notes": ["By Löwdin's projections, In2's p orbital along the axis of Vzz holds 0.55 electrons, and the two across it 0.57 each on average. These counts move charge from anions to cations, so they compare only between sites with like neighbours, and to about 0.03 electron. In our tests an imbalance of under 0.2 electron followed the gradient poorly.", "Where the asymmetry is near 1, Vzz's sign and axis say little."]}, "run_times": {"this_property": ["r²SCAN+rVV10 single point with electric field gradients (16 atoms, 5×5×5 k-mesh): 19 s on 4 vCPUs (AMD EPYC).", "r²SCAN+rVV10 single point (16 atoms, 5×5×5 k-mesh): 20 s on 4 vCPUs (AMD EPYC).", "Together these used 2.6 vCPU-minutes."]}}